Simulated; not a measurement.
{"formula": "Y2Zn3In", "space_group": "Fmmm", "property": "relaxed structure and formation energy", "method": {"name": "r²SCAN", "program": "our DFT code", "known_error": "On alloys and other crystals with few anions or none in our tests, it missed measured formation enthalpies by 0.05 eV per atom and volumes by 1.5% on average. Its competing phases and elements may have used any of our builds. Put on one zero, their energies agreed within 0.13 meV per atom in nine of ten, but about one magnetic run in fifty ended in another state."}, "notes": ["A learned potential took the relaxation's first steps, and DFT finished it. No distortion of lower symmetry was looked for, except any that an order of spins or orbitals brings, so the crystal may be unstable against one.", "The hull is built from a list of measured and predicted phases of these elements, in the same method. Most of those were relaxed by a learned potential and then loosely by DFT, which in a few left the potential's cell as it was.", "In our tests the cohesive energies of 22 transition metals missed by 0.4 eV per atom on average, and a compound carries its elements' errors in proportion.", "The states at the Fermi level are averaged over about 0.1 eV.", "A label such as Y1 counts that element's sites, in the structure's order.", "The formation energy is relative to hcp Y (ferromagnetic in r²SCAN, unlike the real metal; the moments lower that metal by about 40 meV per Y atom), hcp Zn and tetragonal In.", "Our list of phases has no other structure of this formula, so none was compared."], "values": {"formation_energy_eV_per_atom": -0.492, "energy_above_hull_meV_per_atom": 31, "cohesive_energy_eV_per_atom": 3.0, "band_gap_eV": 0.0, "states_at_fermi_level_per_eV_per_atom": 0.54, "unenhanced_sommerfeld_coefficient_mJ_per_K2_per_mol_of_atoms": 1.27, "density_g_per_cm3": 6.33, "volume_Å3_per_atom": 21.38, "magnetic_order": "none", "dimensions_of_bonding": 3, "is_polar": false, "nearest_neighbours_Å": {"Zn–Zn": 2.51, "Zn–In": 2.67, "Y–Zn": 3.09, "Y–In": 3.19}, "neighbours": {"Y1": "4 In at 3.19 Å, 8 Zn at 3.21 Å and 2 Y at 3.64 Å", "Y2": "10 Zn (6 at 3.09 and 4 at 3.23 Å), 2 In at 3.19 Å and 2 Y at 3.52 and 3.75 Å", "Zn1": "2 Zn at 2.55 Å, 1 In at 2.70 Å and 6 Y (2 at 3.09 and 4 at 3.21 Å)", "Zn2": "2 Zn at 2.51 and 2.55 Å, 1 In at 2.67 Å and 6 Y (2 at 3.09, 2 at 3.21 and 2 at 3.23 Å)", "In": "3 Zn (2 at 2.67 and 1 at 2.70 Å) and 6 Y at 3.19 Å"}, "lowest_mixture_of_other_formulas": [{"formula": "YZn2", "space_group": "Imma", "share_of_atoms": 0.5, "formation_energy_eV_per_atom": -0.453, "structure_is_by_analogy": true}, {"formula": "YZnIn", "space_group": "P6_3mc", "share_of_atoms": 0.5, "formation_energy_eV_per_atom": -0.593, "structure_is_by_analogy": true}], "energy_above_that_mixture_meV_per_atom": 31}, "structure": {"cell": {"a": 7.271, "b": 9.033, "c": 15.622}, "sites": [["Y", "8f", 0.25, 0.25, 0.25], ["Y", "8g", 0.2421, 0, 0], ["Zn", "8i", 0, 0, 0.1623], ["Zn", "16m", 0, 0.2437, 0.0805], ["In", "8i", 0, 0, 0.3349]], "relaxed_in": "r²SCAN", "before_relaxation": {"source": "a calculated one from the Alexandria database", "space_group": "Fmmm", "cell": {"a": 7.209, "b": 9.149, "c": 15.833}, "sites": [["Y", "8f", 0.25, 0.25, 0.25], ["Y", "8g", 0.2429, 0, 0], ["Zn", "8i", 0, 0, 0.1623], ["Zn", "16m", 0, 0.2438, 0.0806], ["In", "8i", 0, 0, 0.3347]]}}, "repeats": [{"of": "relaxation and ground state", "report": ["VASP relaxed Y₂Zn₃In again in r²SCAN, from our DFT code's structure but with its own starting spins, with VASP's own PAW files and energies of the elements. Our DFT code's values are in brackets.", "It has space group Fmmm, with a = 7.276 Å (7.271 Å), b = 9.040 Å (9.033 Å), c = 15.632 Å (15.622 Å), and no atom shifted by more than 0.002 Å within the cell.", "Formation energy: −0.496 eV per atom (−0.492).", "Volume: 21.42 Å³ per atom (21.38).", "Gap: 0.00 eV (0.00)."], "run_times": {"this_calculation": ["The learned potential PET-OMat, finite-difference Hessian to precondition DFT's relaxation, 3 runs (12 atoms): 10 to 15 s each on 4 vCPUs (AMD EPYC), summing to 39 s."]}}], "notes_on_the_results": {"notes": ["The relaxed crystal is itself among the listed phases, one from Alexandria.", "No lower state came from starting with parallel or opposed spins."]}, "run_times": {"relaxation_and_ground_state": ["The learned potential PET-MAD, first guess at the structure, which DFT may not use (12 atoms): 13 s on 4 vCPUs (AMD EPYC).", "Our DFT code, r²SCAN single point, 7 runs (12 atoms): from 11 s (128 k-points, light settings) to 30 s (128 k-points, spin-polarised, light settings) on 4 vCPUs (AMD EPYC), summing to 2.4 min.", "Our DFT code, r²SCAN single point, 5 runs: from 11 s (12 atoms, 384 k-points) to 28 s (24 atoms, 64 k-points, spin-polarised, light settings) on 16 vCPUs, summing to 87 s.", "Our DFT code, r²SCAN relaxation (12 atoms, 189 k-points, 4 steps): 10 s on 16 vCPUs (AMD EPYC).", "Our DFT code, r²SCAN single point with band energies (12 atoms, 189 k-points, bands at 160 k-points): 16 s on 16 vCPUs (AMD EPYC).", "Together these used 40 vCPU-minutes."]}}